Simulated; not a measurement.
{"material": "amorphous SiO₂/largely crystalline HfO₂ with an oxide layer of 50% Pm and 50% Sm, at 10.9×10¹⁴ cations/cm²", "family": "thinner and thicker dipole layers between amorphous silica and largely crystalline hafnia", "design": {"dopant": "Pm", "codopant": "Sm", "share": 50, "cations": 12}, "added_cations_1e14_per_cm2": {"Pm": 5.44, "Sm": 5.44}, "method": "Learned potentials made this structure. NEP89 quenched the two films, and PET-MAD relaxed them, and then, with every mass set to 25 u, melted the middle of the stack at 5000 K, held it at 3200 K for 4.5 ps, cooled it to 1400 K in 9 ps and then to 100 K, and relaxed it. r²SCAN in our DFT code at 500 eV (PAW, Γ point, dipole correction) then relaxed it for up to 12 steps, towards 0.12 eV/Å. Atoms tagged 0 stayed where the potentials put them, and those tagged 2 moved as one body. The undoped stacks' and crystalline oxides' values were calculated beforehand in our DFT code, with the same PAW files. A threshold shift is the vacuum step of a blank, which is the same stack with a layer of HfO₂, less this stack's. The learned potential is poor for open 4f shells, so it melted La in place of Pm, and only the DFT relaxation tells the two apart. There Pm is trivalent, with its 4f electrons held in the core, so their levels are left out of the gap. The learned potential is poor for open 4f shells, so it melted Y in place of Sm, and only the DFT relaxation tells the two apart. There Sm is trivalent, with its 4f electrons held in the core, so their levels are left out of the gap. The blank's layer has as many cations as this one. What HSE06 adds to the blank is taken from a blank with eight. No cell was tested for whether bonds still join the silica to the hafnia.", "check_against_measurements": "At this dose the method failed its check. With La, Al and Y, mean shifts from the blank were 0.37 V off, where predicting no shift gives 0.29, though the three came out in the measured order. From the stack with no layer, which wasn't the check's zero, they were 0.20 V off. The measured values were interpolated or scaled from other doses, and the other elements and quantities are unchecked at this one. No measured shift was compared for Pm. No measured shift was compared for Sm.", "limits": "There is no silicon channel, gate metal or fixed charge, and the layer was put at the interface by hand. The potentials have no explicit long-range electrostatics. PET-MAD's energies favour large dipoles more than r²SCAN's do, so it probably exaggerates differences between layers. The slab's free faces can set its gap. The melt's height is fixed by an assumed volume for each oxide, which the added thickness mostly repeats.", "note": "This is one small glass. Its step scatters from glass to glass by 0.6 to 1.2 V, depending on the layer, so only the mean of many is a prediction. A state's shares are as our DFT code divides it among the atoms, and another division would give other shares.", "caution": "Some of these results are doubtful; see the notes after them.", "zero_of_the_shifts": "The blank only adds HfO₂ to HfO₂, which should shift nothing, yet its vacuum step lies 0.41 ± 0.05 V from that of the stack with no layer, for an unknown cause. So the zero of these shifts is unsure by about that much, and those from the blank were mostly more negative than the measured ones.", "threshold_shift_of_all_cells_V": {"mean": -0.766, "standard_error": 0.071, "cells": 128, "mean_from_the_stack_with_no_layer": -0.356}, "r2SCAN": {"vacuum_step_hafnia_less_silica_eV": 1.1, "slab_gap_eV": 3.841, "highest_filled_state_shares": {"Si": 0.0, "O": 0.95, "Hf": 0.05, "Sm": 0.0, "Pm": 0.0}, "lowest_empty_state_shares": {"Si": 0.13, "O": 0.63, "Hf": 0.02, "Sm": 0.16, "Pm": 0.07}, "threshold_shift_V": -1.839, "largest_force_left_eV_per_angstrom": 0.435, "dopants": {"Pm": {"effective_coordination_number": 5.84, "oxygen_bond_angstrom": 2.391, "share_of_its_oxygens_on_Si": 0.56, "share_of_its_oxygens_on_Hf": 0.28}, "Sm": {"effective_coordination_number": 5.58, "oxygen_bond_angstrom": 2.329, "share_of_its_oxygens_on_Si": 0.38, "share_of_its_oxygens_on_Hf": 0.55}}, "Si_O_Si_bridges": 40, "oxygens_on_one_Si": 16, "O_O_bonds": 0}, "structure_from_the_learned_potentials": {"cell_angstrom": [10.5, 10.5, 32.0], "elements": "Si O O Si Si Si Si O O Si Si O Si O O O O O O Si O O Si O O O O Si O Si O Si O O O O O O Si O O O Si O Si O Si Si O Si O Si Si O O Si O O O O O O O Si O Si O O O O O O O O O O Hf O O O O O O Hf Hf O Hf Hf Hf Hf O Hf O O Hf Hf Hf O O O O O O Hf Hf O O O O O O O Hf O O Hf O O O O O Hf O Hf O O O O O O O Hf O Hf O Hf Hf O O O Hf O Hf Hf O O O Sm O O Pm O O Sm O O O O O Sm Sm O Pm Pm Pm O O Sm Sm O O O Pm Pm", "tags": "111001111100101010001101100110101000101010111000011100101001101101110101111211211211111112111211211121221121112122111221211122121221121121112211111111111111111111111111111111", "positions_angstrom": [[2.546, 9.05, 16.048], [4.122, 4.466, 10.598], [4.082, 0.054, 12.2], [3.596, 3.694, 6.724], [5.059, 10.08, 8.544], [7.17, 3.293, 12.468], [1.876, 7.358, 11.734], [2.143, 5.748, 15.276], [5.959, 9.971, 20.07], [0.989, 6.809, 14.818], [6.963, 6.134, 8.311], [6.933, 4.547, 8.602], [0.346, 9.951, 11.194], [4.485, 0.013, 5.333], [3.586, 5.058, 13.101], [4.47, 0.942, 7.848], [10.321, 9.638, 17.367], [0.477, 1.61, 7.991], [4.698, 9.013, 7.396], [1.615, 8.083, 7.183], [3.375, 8.005, 11.899], [10.232, 5.752, 9.465], [4.222, 6.594, 6.677], [0.629, 4.249, 11.683], [7.818, 3.568, 10.942], [10.227, 4.294, 7.333], [6.672, 10.283, 8.71], [4.391, 9.175, 11.412], [1.554, 0.537, 11.455], [5.058, 1.201, 6.33], [7.731, 10.27, 17.333], [3.952, 9.093, 5.932], [10.089, 10.484, 9.84], [4.401, 7.62, 5.396], [2.312, 8.982, 5.974], [0.42, 6.954, 7.11], [9.353, 6.827, 18.788], [8.428, 6.353, 7.609], [4.243, 3.126, 9.718], [5.656, 6.439, 7.419], [0.925, 8.476, 11.06], [4.059, 3.789, 8.271], [2.997, 1.236, 11.824], [3.351, 1.974, 10.413], [7.15, 3.23, 9.476], [4.502, 2.638, 5.88], [7.608, 0.792, 7.811], [0.862, 3.185, 7.808], [8.03, 2.126, 8.683], [6.718, 7.184, 11.352], [1.22, 8.282, 15.407], [0.933, 4.975, 10.288], [9.959, 5.845, 7.849], [2.048, 3.235, 6.708], [8.009, 7.362, 12.279], [10.395, 0.1, 8.245], [6.89, 6.956, 9.741], [1.39, 3.783, 9.235], [3.802, 5.15, 6.075], [4.284, 9.579, 9.853], [5.91, 8.634, 11.648], [8.996, 0.065, 7.382], [3.832, 8.58, 15.175], [4.72, 4.756, 12.04], [0.916, 9.347, 7.984], [9.033, 9.867, 16.422], [5.748, 2.516, 9.795], [9.799, 10.26, 12.346], [6.688, 1.162, 6.495], [1.984, 6.167, 10.659], [2.917, 7.122, 7.592], [5.565, 3.432, 12.5], [0.911, 0.632, 22.193], [4.082, 2.726, 22.389], [8.266, 1.416, 19.683], [6.756, 0.316, 26.667], [2.54, 4.66, 17.334], [9.884, 5.533, 21.702], [8.686, 6.092, 25.026], [1.496, 6.278, 20.205], [9.525, 2.517, 21.641], [9.95, 4.052, 24.285], [6.567, 1.857, 21.798], [6.721, 10.215, 21.897], [9.522, 5.145, 17.603], [6.44, 8.393, 22.736], [9.825, 0.492, 20.612], [5.69, 6.449, 21.967], [0.173, 2.429, 23.325], [5.283, 5.892, 25.536], [9.1, 7.638, 22.874], [5.6, 2.366, 23.682], [6.343, 3.42, 19.214], [3.596, 9.484, 25.494], [2.622, 0.517, 20.836], [10.33, 6.039, 23.704], [7.622, 7.67, 24.32], [0.93, 5.896, 17.542], [8.499, 8.651, 15.397], [5.633, 6.931, 17.847], [6.668, 4.894, 26.51], [4.43, 4.991, 16.223], [0.388, 7.593, 24.79], [5.516, 9.935, 25.476], [2.672, 7.34, 21.528], [3.588, 0.091, 22.551], [7.43, 2.759, 24.577], [6.354, 6.047, 23.839], [10.393, 2.814, 13.95], [3.763, 7.415, 23.262], [2.008, 2.555, 24.411], [2.709, 8.431, 17.544], [2.76, 0.627, 24.239], [6.081, 7.963, 25.646], [9.258, 4.224, 19.453], [5.827, 4.939, 17.604], [6.286, 4.414, 21.551], [6.401, 0.348, 23.859], [4.642, 4.179, 24.513], [6.061, 2.602, 16.657], [3.529, 6.624, 26.038], [2.954, 4.17, 23.398], [4.064, 4.604, 18.782], [9.075, 7.188, 20.778], [8.564, 9.35, 24.938], [9.908, 0.884, 24.382], [4.888, 10.398, 17.398], [8.92, 2.479, 26.616], [2.615, 9.099, 20.212], [1.856, 5.718, 24.004], [4.476, 1.37, 25.063], [0.651, 4.456, 20.383], [4.522, 7.4, 20.658], [8.198, 1.008, 25.497], [8.688, 10.204, 22.131], [10.257, 9.337, 23.612], [8.322, 4.135, 25.711], [1.448, 3.568, 21.986], [1.103, 8.083, 22.447], [9.95, 8.988, 20.209], [2.479, 7.751, 24.794], [1.474, 9.682, 24.542], [7.828, 3.197, 20.706], [4.618, 3.586, 20.532], [1.521, 3.592, 18.76], [3.948, 1.741, 19.899], [7.71, 1.822, 12.844], [0.764, 8.031, 18.589], [9.795, 3.284, 16.86], [10.094, 6.101, 15.127], [9.987, 2.24, 11.968], [3.743, 5.206, 21.714], [1.002, 0.888, 19.556], [6.293, 1.132, 18.531], [7.807, 4.302, 13.533], [6.188, 0.138, 14.698], [2.874, 2.168, 13.105], [5.752, 6.005, 11.933], [6.207, 7.154, 14.605], [8.108, 6.33, 14.328], [1.745, 3.853, 13.98], [1.278, 6.916, 13.171], [0.817, 1.547, 17.256], [6.19, 8.741, 16.3], [7.715, 9.856, 13.325], [2.352, 3.09, 16.085], [7.217, 6.802, 20.731], [4.212, 6.49, 14.637], [4.513, 8.635, 18.98], [7.709, 5.17, 16.613], [9.348, 0.633, 15.452], [2.35, 0.149, 15.988], [4.398, 1.351, 15.485], [8.155, 2.624, 15.445]]}, "structure_after_r2SCAN": {"cell_angstrom": [10.5, 10.5, 32.0], "elements": "Si O O Si Si Si Si O O Si Si O Si O O O O O O Si O O Si O O O O Si O Si O Si O O O O O O Si O O O Si O Si O Si Si O Si O Si Si O O Si O O O O O O O Si O Si O O O O O O O O O O Hf O O O O O O Hf Hf O Hf Hf Hf Hf O Hf O O Hf Hf Hf O O O O O O Hf Hf O O O O O O O Hf O O Hf O O O O O Hf O Hf O O O O O O O Hf O Hf O Hf Hf O O O Hf O Hf Hf O O O Sm O O Pm O O Sm O O O O O Sm Sm O Pm Pm Pm O O Sm Sm O O O Pm Pm", "tags": "111001111100101010001101100110101000101010111000011100101001101101110101111211211211111112111211211121221121112122111221211122121221121121112211111111111111111111111111111111", "positions_angstrom": [[2.565, 9.571, 15.854], [4.317, 4.607, 10.58], [3.987, 0.112, 12.15], [3.596, 3.694, 6.724], [5.059, 10.08, 8.544], [7.311, 3.375, 12.405], [1.889, 7.384, 11.667], [2.228, 6.265, 15.29], [5.992, 10.433, 19.927], [1.028, 7.232, 14.769], [6.963, 6.134, 8.311], [6.933, 4.547, 8.602], [0.338, 9.996, 11.169], [4.485, 0.013, 5.333], [3.777, 5.301, 13.083], [4.47, 0.942, 7.848], [10.372, 10.366, 17.029], [0.477, 1.61, 7.991], [4.698, 9.013, 7.396], [1.615, 8.083, 7.183], [3.418, 7.997, 11.862], [10.197, 5.72, 9.472], [4.222, 6.594, 6.677], [0.497, 4.076, 11.691], [7.843, 3.733, 10.882], [10.227, 4.294, 7.333], [6.672, 10.283, 8.71], [4.356, 9.244, 11.378], [1.471, 0.674, 11.511], [5.058, 1.201, 6.33], [7.835, 11.118, 16.884], [3.952, 9.093, 5.932], [10.074, 10.475, 9.821], [4.401, 7.62, 5.396], [2.312, 8.982, 5.974], [0.42, 6.954, 7.11], [9.291, 7.28, 18.641], [8.428, 6.353, 7.609], [4.296, 3.217, 9.752], [5.656, 6.439, 7.419], [1.056, 8.575, 10.959], [4.059, 3.789, 8.271], [2.944, 1.352, 11.844], [3.343, 2.126, 10.47], [7.176, 3.243, 9.487], [4.502, 2.638, 5.88], [7.608, 0.792, 7.811], [0.862, 3.185, 7.808], [8.03, 2.126, 8.683], [6.794, 7.356, 11.28], [1.28, 8.782, 15.117], [0.83, 4.875, 10.338], [9.959, 5.845, 7.849], [2.048, 3.235, 6.708], [8.128, 7.628, 12.103], [10.395, 0.1, 8.245], [6.87, 7.033, 9.685], [1.39, 3.783, 9.235], [3.802, 5.15, 6.075], [4.218, 9.605, 9.814], [5.912, 8.774, 11.558], [8.996, 0.065, 7.382], [3.91, 9.133, 15.056], [4.895, 4.895, 12.043], [0.916, 9.347, 7.984], [9.101, 10.456, 16.058], [5.766, 2.522, 9.806], [9.804, 10.159, 12.356], [6.688, 1.162, 6.495], [1.896, 6.077, 10.735], [2.917, 7.122, 7.592], [5.69, 3.545, 12.512], [0.921, 1.232, 22.025], [4.022, 3.232, 22.262], [8.281, 1.951, 19.588], [6.717, 0.855, 26.522], [2.598, 5.153, 17.27], [9.859, 6.083, 21.553], [8.647, 6.631, 24.882], [1.483, 6.824, 20.073], [9.481, 3.048, 21.547], [9.911, 4.591, 24.141], [6.494, 2.383, 21.619], [6.714, 10.746, 21.763], [9.515, 5.566, 17.484], [6.41, 8.926, 22.582], [9.825, 1.044, 20.503], [5.639, 6.976, 21.843], [0.145, 2.972, 23.214], [5.244, 6.432, 25.392], [9.058, 8.17, 22.726], [5.56, 2.906, 23.543], [6.362, 3.972, 19.092], [3.557, 10.023, 25.35], [2.614, 1.042, 20.696], [10.283, 6.574, 23.57], [7.583, 8.21, 24.176], [0.913, 6.298, 17.477], [8.508, 9.092, 15.344], [5.623, 7.419, 17.377], [6.629, 5.433, 26.366], [4.456, 5.364, 16.053], [0.349, 8.132, 24.646], [5.477, 10.474, 25.332], [2.616, 7.917, 21.382], [3.556, 0.592, 22.407], [7.391, 3.298, 24.432], [6.317, 6.588, 23.698], [10.513, 3.219, 14.465], [3.72, 7.946, 23.111], [1.969, 3.094, 24.267], [2.661, 8.922, 17.336], [2.721, 1.166, 24.094], [6.042, 8.502, 25.502], [9.254, 4.742, 19.366], [5.849, 5.305, 17.409], [6.275, 4.926, 21.467], [6.362, 0.887, 23.714], [4.603, 4.718, 24.368], [6.026, 3.149, 16.504], [3.49, 7.163, 25.894], [2.914, 4.71, 23.27], [4.119, 5.157, 18.668], [9.002, 7.718, 20.632], [8.525, 9.889, 24.793], [9.869, 1.423, 24.237], [4.938, 10.874, 17.184], [8.881, 3.018, 26.471], [2.588, 9.63, 20.062], [1.817, 6.257, 23.859], [4.437, 1.909, 24.918], [0.645, 5.01, 20.255], [4.467, 7.892, 20.524], [8.159, 1.547, 25.352], [8.678, 10.748, 22.012], [10.208, 9.872, 23.507], [8.283, 4.674, 25.567], [1.408, 4.129, 21.856], [1.047, 8.671, 22.282], [9.809, 9.543, 20.021], [2.44, 8.29, 24.65], [1.435, 10.221, 24.398], [7.833, 3.744, 20.604], [4.627, 4.106, 20.447], [1.562, 4.061, 18.678], [3.967, 2.257, 19.758], [7.847, 1.884, 12.668], [0.674, 8.622, 18.409], [9.655, 3.591, 16.98], [10.122, 6.576, 15.155], [10.186, 2.02, 12.75], [3.734, 5.701, 21.58], [0.992, 1.348, 19.37], [6.276, 1.682, 18.452], [7.92, 4.352, 13.533], [6.13, 0.538, 14.504], [2.809, 2.289, 13.134], [5.966, 6.134, 12.001], [6.389, 7.926, 14.282], [8.126, 6.54, 14.208], [1.834, 4.286, 13.956], [1.249, 7.006, 13.109], [0.923, 2.137, 17.178], [6.29, 9.337, 16.113], [7.643, 9.992, 13.214], [2.471, 3.537, 16.086], [7.157, 7.302, 20.571], [4.391, 6.996, 14.544], [4.529, 9.049, 18.744], [7.72, 5.566, 16.432], [9.269, 0.936, 14.76], [2.367, 0.672, 15.831], [4.43, 1.726, 15.367], [8.14, 2.886, 15.509]]}, "notes_on_the_results": {"known_limit": "Where our DFT code holds a lanthanide's 4f shell in the core, it uses pslibrary's PAW files with an added f projector. That projector was set by agreement with VASP, so a repeat in VASP isn't wholly independent. "}, "run_times": ["melt and quench of 2 cells with the learned potential PET-MAD, 64 runs (174 atoms): 3,325 to 5,804 s each on 4 vCPUs (AMD EPYC, Intel Xeon).", "r²SCAN relaxation in our DFT code, 128 runs (174 atoms): 193 to 1,130 s each on 16 vCPUs (AMD EPYC, Intel Xeon).", "HSE06 single point in our DFT code, 4 runs (174 atoms): 570 to 1,102 s each on 16 vCPUs (AMD EPYC, Intel Xeon)."]}